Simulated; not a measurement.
{"formula": "Ba3NbP3O", "space_group": "Pnma", "property": "surface energy and band edges", "of": {"face": "(0 0 1)", "termination": "Ba3P, with 2 P at 0.20 Å beneath it as cut"}, "method": {"name": "r²SCAN+rVV10 on a slab, with HSE06 for the band edges that are marked so", "program": "dft", "known_error": "In our tests on ten faces, ionisation energies were on average 0.4 eV off in HSE06 and 0.8 in r²SCAN, and up to 1.1 and 1.7 too low (MgO), and seven faces' affinities 0.3 and 0.4 eV off on average, and up to 0.9 and 1.2; the surface energy is untested."}, "notes": ["The cut breaks 8.3 Ba–P (3.18 to 3.34 Å) bonds per nm², for the two new faces together.", "The slab is bare and stoichiometric. A learned potential (PET-OMat) chose its cut and starting positions, from which r²SCAN+rVV10 relaxed it, with its middle held. A reconstruction may have been missed.", "The remaining notes are on the crystal's structure and ground state.", "The gap in r²SCAN+rVV10 is typically 20 to 30% too narrow, by our tests."], "structure": {"cell": {"a": 6.634, "b": 10.927, "c": 13.254}, "sites": [["Ba", "4c", 0.2242, 0.25, 0.1287], ["Ba", "8d", 0.2464, 0.5449, 0.3675], ["Nb", "4c", 0.1654, 0.25, 0.5458], ["P", "4c", 0.2262, 0.25, 0.3689], ["P", "8d", 0.2369, 0.5578, 0.1161], ["O", "4c", 0.3827, 0.25, 0.9465]], "relaxed_in": "r²SCAN+rVV10", "starting_structure": "a guess, made by putting other elements into another crystal's structure, and relaxing or resizing it with learned potentials", "slab": {"atoms": 64, "thickness_A": 26.5, "surface_cell": {"a": 6.63, "b": 10.93, "gamma": 90.0}}}, "values": {"surface_energy_J_per_m2": 0.44, "ionisation_energy_eV": 3.34, "electron_affinity_eV": 1.98, "ionisation_energy_hse06_eV": 3.47, "electron_affinity_hse06_eV": 1.75, "gap_at_face_eV": 1.35, "tensile_surface_stress_averaged_over_directions_N_per_m": 0.6, "outer_atoms_move_out_from_slab_middle_A": {"P": 0.03, "Ba": {"least": -0.13, "greatest": 0.12}}}, "ground_state": {"method": "r²SCAN+rVV10", "program": "dft", "energy_above_hull_meV_per_atom": 0, "magnetic_order": "none"}, "run_times": {"this_property": ["The learned potential PET-OMat, first guess at the structure, which DFT may not use (32 atoms): 8 s on 4 vCPUs (Intel Xeon).", "The learned potential PET-OMat, screening and relaxations of candidate slabs, 3 runs (at most 128 atoms): from 45 s (1 face) to 8.9 min (13 faces) on 16 vCPUs (AMD EPYC), summing to 12 min.", "r²SCAN+rVV10 relaxation in a fixed cell, 6 runs (cell with vacuum): from 23 s (32 atoms, 6 k-points, 5 steps) to 2.6 min (96 atoms, 8 k-points, 8 steps) on 16 vCPUs (AMD EPYC), summing to 5.8 min.", "r²SCAN+rVV10 single point, 10 runs: from 15 s (32 atoms, 16 k-points) to 78 s (96 atoms, 10 k-points, cell with vacuum) on 16 vCPUs (AMD EPYC), summing to 5.0 min.", "r²SCAN+rVV10 single point, 2 runs (32 atoms, cell with vacuum): 24 s (4 k-points) and 27 s (2 k-points) on 4 vCPUs (AMD EPYC).", "r²SCAN+rVV10 single point with band energies, 4 runs: from 13 s (32 atoms, 16 k-points, bands at 1 k-point) to 2.8 min (96 atoms, 10 k-points, bands at 14 k-points, cell with vacuum) on 16 vCPUs, summing to 6.8 min.", "r²SCAN+rVV10 single point with band energies (32 atoms, 8 k-points, bands at 1 k-point): 24 s on 4 vCPUs (AMD EPYC).", "HSE06 single point with band energies (32 atoms, 8 k-points, bands at 2 k-points): 31 s on 32 vCPUs (AMD EPYC).", "HSE06 single point, 3 runs (cell with vacuum): from 29 s (32 atoms, 2 k-points) to 2.3 min (64 atoms, 3 k-points) on 16 vCPUs (AMD EPYC), summing to 3.6 min.", "Together these used 9.2 vCPU-hours.", "These runs were for 3 cuts of its faces together."]}}